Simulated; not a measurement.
{"formula": "Mg2CdSe3", "space_group": "Cc", "property": "point defect", "of": {"defect": "Li on Mg's site", "site": ["Mg", "4a", 0, 0.0828, 0]}, "method": {"name": "r²SCAN+rVV10 supercell at one k-point, searched from several starting structures in PBEsol, corrected for its size, and set against HSE06's band edges", "program": "VASP 6.6.1, with our DFT code for the band edges and the permittivity, and pydefect 0.10.1 for the correction", "known_error": "Twenty-four acceptors' levels were 0.26 eV from measured ones on average, and mostly too deep, and localised holes were up to 0.8 eV too deep; formation energies were 0.5 eV off for Schottky and Frenkel pairs, nearly all in halides, and a like calculation of neutral oxygen vacancies was 0.8 eV off."}, "notes": ["Charges from +1 to −1 were calculated, in a supercell of 48 atoms whose images lie 11.2 Å apart. There, at one mean-value k-point, away from Γ, VASP relaxed eleven defect structures with PBEsol, and then, with r²SCAN+rVV10, the best at each charge that the defect held. A relaxation stops, often at its first step in the second functional, once it is predicted to gain under 4 meV more in the first or 8 meV in the second, and that gain is counted. One that runs out of steps may have up to 50 meV left. The size correction (after Kumagai and Oba) uses a static permittivity of 7.5. Of two sites it is on the one that is lowest at a charge of −1, by 0.00 eV in PBEsol. Its other charges were started only there, and on another site its levels may differ.", "This Li has no valence electron left to give once the defect's charge is −1, so at +1 the further holes are on the host's atoms. Only the nearest neighbours are listed, so longer bonds may be left out. HSE06 often makes so wide a gap too narrow, by a few tenths of an eV or, in the widest, by over 2 eV, so levels may lie further from one edge or both than is given, and one just inside the true gap may be missed. The edges' error also passes into the formation energies of charged states, and of those with a shallow or localised carrier.", "The remaining notes are on the crystal's structure and ground state.", "The gap in r²SCAN+rVV10 is typically 20 to 30% too narrow, by our tests."], "caution": "Some of these results are doubtful; see the notes after them.", "structure": {"cell": {"a": 7.327, "b": 12.691, "c": 7.33, "beta": 109.48}, "sites": [["Mg", "4a", 0, 0.0828, 0], ["Mg", "4a", 0.0017, 0.2488, 0.5], ["Cd", "4a", 0.0019, 0.415, 0.001], ["Se", "4a", 0.3707, 0.0874, 0.1184], ["Se", "4a", 0.373, 0.2552, 0.6287], ["Se", "4a", 0.385, 0.4168, 0.129]], "relaxed_in": "r²SCAN+rVV10", "starting_structure": "a calculated one from the Alexandria database"}, "values": {"host_band_gap_eV": 2.88, "stable_charges": [1, 0, -1], "transition_levels": [{"charges": "+1/0", "above_valence_band_eV": null, "below_conduction_band_eV": null}, {"charges": "0/-1", "above_valence_band_eV": 0.76, "below_conduction_band_eV": 2.13, "kind": "hole localised at the defect"}], "formation_energy_with_fermi_level_at_valence_band_top_eV": {"+1": 0.91, "0": 1.06, "-1": 1.81}, "formation_energy_with_fermi_level_in_mid_gap_eV": 0.37, "growth_for_these_energies": {"favours_the_defect": "most", "chemical_potentials_from_elements_at_0_K_eV": {"Li": -2.1, "Mg": -2.88}, "in_equilibrium_with": ["the phases into which the crystal would decompose, in its place", "solid MgSe from the Materials Project", "solid Li₂Se from the Materials Project", "solid MgSe₂ from the Materials Project"]}, "unpaired_electrons": {"+1": 0, "0": 1, "-1": 0}, "capture_of_a_carrier": {"charge_before": 0, "captures": "electron", "zero_phonon_line_eV": 2.13, "relaxation_energy_eV": 0.64, "mean_phonon_energy_meV": 25, "huang_rhys_factor": 25.6, "classical_barrier_to_nonradiative_capture_eV": 0.86, "emission_peak_if_radiative_eV": 1.49, "emission_width_at_300_K_eV": 0.45}}, "ground_state": {"method": "r²SCAN+rVV10", "program": "our DFT code", "energy_above_hull_meV_per_atom": 17, "magnetic_order": "none"}, "notes_on_the_results": {"notes": ["Aligned by the mean electrostatic potential, HSE06's valence-band top lies 0.31 eV below r²SCAN+rVV10's, and its conduction-band bottom 0.13 eV above r²SCAN+rVV10's, whose gap is 2.44 eV with the supercell's settings. Unless it is said below, a deep level stays put while those edges move, so its depth changes by that edge's shift.", "The level (+1/0) isn't settled, since if the localised hole comes out too deep, it comes out too near the valence band. The crossing (+1/−1) doesn't depend on that, and lies 0.45 eV above the valence-band top. At the level (0/−1) the hole is localised on a single Se (one with 1 Cd, 1 Li and 2 Mg neighbours). Its energy is taken from the orbital that it empties, in the distorted cell with that orbital filled, since r²SCAN would spread it out, and moves with the valence-band top from r²SCAN to HSE06.", "At a charge of −1, it has 4 Se at 2.51 Å, where Mg had 4 Se at 2.56 Å. At a charge of +1, it has 4 Se at 2.39 to 2.55 Å, where Mg had 4 Se at 2.56 Å, and lies 0.5 Å off the site, and 2 Se atoms have moved 0.9 Å off their sites, and two Se have formed a bond of 2.44 Å. At a charge of 0 the defect has the localised hole. 69% of its orbital is on one Se, with 8% on another Se nearby. The first Se's bond to Li, of 2.50 Å, lengthens by 0.58 Å, its 2 bonds to Mg, of 2.53 Å, lengthen by 0.09 Å, and its bond to Cd, of 2.62 Å, lengthens by 0.09 Å. The Se moves 0.41 Å relative to those neighbours.", "These energies put the crystal 17 meV per atom above its competing phases of other formulas, which is within the functional's error, so it is taken as level with them, which narrows the chemical potentials' range or fixes them.", "At a charge of 0 the defect can capture an electron from the conduction-band bottom, which frees 2.13 eV. The atoms then move, by 4.9 amu^½ Å in mass-weighted distance, and give 0.64 eV to phonons, so the emission peaks at 1.49 eV. Of that relaxation, 0.13 eV is the correction for the cell's size, mostly for the ions' polarisation beyond it. The motion and its forces are only those within the cell. By the forces that set off that motion, the phonons' mean energy is 25 meV, and so the Huang–Rhys factor is 26. That makes the band 0.30 eV wide at half its height in the cold, and 0.45 eV at 300 K. The two states' parabolas cross 0.86 eV up, which is the classical barrier to capture without light. Any error in HSE06's gap passes into these energies. Stiff modes rule the phonons' mean energy, so the Huang–Rhys factor is a lower bound. In our tests in GaN, this method's emission peaks were 0.15 to 0.9 eV too low.", "These numbers aren't settled, and are only for information. Counted from the valence-band top, the runs put the level (+1/0) at 0.15 eV.", "With the Fermi level less than 1.07 eV below the conduction-band bottom its energy is below zero, so it would form until it had pushed the Fermi level back."]}, "run_times": {"this_property": ["Our DFT code, r²SCAN single point, 2 runs (12 atoms): 19 s (36 k-points) and 56 s (5×5×5 k-mesh) on 4 vCPUs (Intel Xeon).", "Our DFT code, r²SCAN single point with band energies, 2 runs (12 atoms, 36 k-points): 28 s (bands at 13 k-points) and 73 s (bands at 78 k-points) on 4 vCPUs (Intel Xeon).", "Our DFT code, HSE06 single point with band energies (12 atoms, 36 k-points, bands at 1 k-point): 2.1 min on 16 vCPUs (AMD EPYC).", "Our DFT code, r²SCAN single point with band energies (12 atoms, 4×4×4 k-mesh, bands at 4 k-points): 20 s on 4 vCPUs (AMD EPYC).", "Our DFT code, r²SCAN DFPT Γ-point phonons, permittivity and Born charges with their ground state (12 atoms, 60 k-points, further k-points of its own for the field's response): 1.8 min on 16 vCPUs (AMD EPYC).", "pydefect, finite-size charge corrections, 14 runs: 2 to 3 s each on 4 vCPUs (AMD EPYC), summing to 33 s.", "Its runs, timed or not, include those on the perfect crystal, and any on an element, but not those behind its hull of competing phases."]}}